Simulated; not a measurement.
{"formula": "CsKTcF6", "space_group": "P-31c", "property": "electric field gradients and quadrupole couplings", "method": {"name": "r²SCAN", "program": "dft", "known_error": "In our tests on 74 crystals, none a known magnet or with a U, 83 quadrupole couplings lay typically 10% from the measured ones, but small ones can be far off, and in four salts with nearly degenerate d orbitals Fe's Mössbauer splittings were mostly 1.6 to 3 times too large."}, "notes": ["The gradients are for atoms at rest. Vzz is the tensor's principal value of largest size. A coupling is the size of eQVzz/h, for the isotope's tabulated quadrupole moment Q (Stone, IAEA, INDC(NDS)-0833, 2021).", "The gradients are those of the magnetic state, whose order, uneven filling of the orbitals or slight distortion can give a site a gradient or an asymmetry that the structure's symmetry forbids. Where it makes a site's atoms differ, the largest is given. An NQR line leaves out the hyperfine field of that order, which would split it.", "The remaining notes are on the crystal's structure and ground state.", "r²SCAN can choose the wrong magnetic order, or give one to a crystal that really has none."], "caution": "The crystal's structure or ground state is in some doubt; see the notes after the results.", "values": {"sites": {"Cs": {"Vzz_1e21_V_per_m2": -0.117, "asymmetry": 0.0, "isotope": "133Cs", "quadrupole_coupling_size_MHz": 0.0097, "highest_NQR_line_MHz": 0.0021}, "K": {"Vzz_1e21_V_per_m2": 2.26, "asymmetry": 0.0, "Vzz_axis": "along c", "isotope": "39K", "quadrupole_coupling_size_MHz": 3.3, "highest_NQR_line_MHz": 1.65}, "Tc": {"Vzz_1e21_V_per_m2": 0.84, "asymmetry": 0.0, "isotope": "99Tc", "quadrupole_coupling_size_MHz": 2.62, "highest_NQR_line_MHz": 0.436}, "F": {"Vzz_1e21_V_per_m2": 10.4, "asymmetry": 0.04}}}, "structure": {"cell": {"a": 6.364, "c": 11.454}, "sites": [["Cs", "2b", 0, 0, 0], ["K", "2c", "1/3", "2/3", 0.25], ["Tc", "2d", "2/3", "1/3", 0.25], ["F", "12i", 0.0792, 0.4168, 0.6539]], "relaxed_in": "r²SCAN", "starting_structure": "a calculated one from the Alexandria database"}, "ground_state": {"method": "r²SCAN", "program": "dft", "energy_above_hull_meV_per_atom": 42, "magnetic_order": "ferromagnetic", "kind_of_order_is_decided_in_this_method": false}, "notes_on_the_results": {"notes": ["The remaining notes are on the crystal's structure and ground state.", "The magnetic order is undecided, since the lowest states are too close to rank with confidence.", "Without a U, the gap in r²SCAN of a compound with moments on an open d shell can be several times too narrow."]}, "run_times": {"this_property": ["r²SCAN single point with electric field gradients (18 atoms, 144 k-points, spin-polarised): 15 s on 16 vCPUs (AMD EPYC)."]}}